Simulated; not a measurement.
{"formula": "Y2IrSn", "space_group": "P2_1/m", "property": "plasma frequency and Fermi velocity", "method": {"name": "r²SCAN", "program": "The DFT code and BoltzTraP2 26.3.1", "known_error": "In our tests on 28 metals, its plasma frequencies missed the measured ones by 13% in the median and were mostly too high, most of all in the magnets Fe and FeSn, at 1.7 and 2.6 times the measured."}, "notes": ["BoltzTraP2 interpolated the bands from 2075 irreducible k-points. The sums over the Fermi surface are at 300 K, without spin–orbit coupling. The plasma frequency is Drude's, unscreened. All electrons are taken to have one mean free path λ, which isn't calculated. Correlations that make electrons heavier are left out."], "structure": {"cell": {"a": 6.219, "b": 3.942, "c": 8.659, "beta": 109.74}, "sites": [["Y", "2e", 0.1715, 0.25, 0.3921], ["Y", "2e", 0.7492, 0.25, 0.9555], ["Ir", "2e", 0.1168, 0.25, 0.796], ["Sn", "2e", 0.6261, 0.25, 0.295]], "relaxed_in": "r²SCAN", "starting_structure": "a calculated one from the Alexandria database"}, "values": {"plasma_frequency_eV": 2.64, "rms_fermi_velocity_1e5_m_per_s": 4.09, "resistivity_times_mean_free_path_1e-16_ohm_m2": 30.4, "lowest_plasma_frequency_eV": 1.86, "highest_plasma_frequency_eV": 3.58, "resistivity_times_mean_free_path_along_best_axis_1e-16_ohm_m2": 17.4, "resistivity_times_mean_free_path_along_worst_axis_1e-16_ohm_m2": 59.0}, "ground_state": {"method": "r²SCAN", "program": "dft", "energy_above_hull_meV_per_atom": 7, "magnetic_order": "none"}, "notes_on_the_results": {"notes": ["The plasma frequency is 3.58 eV along b, 2.16 at 6° from c and 1.86 at 6° from the normal to the bc plane, with a root mean square of 2.64. On their own k-mesh, these sums have 0.40 states per eV and atom at the Fermi level.", "The resistivity times λ is 17.4 × 10⁻¹⁶ Ω m² along b, 41.4 at 10° from c and 59.0 at 10° from the normal to the bc plane, with a harmonic mean of 30.4."]}, "run_times": {"this_property": ["r²SCAN single point with band energies, 8 runs (8 atoms, 240 k-points): from 11 s (bands at 112 k-points) to 34 s (bands at 1,038 k-points) on 16 vCPUs (AMD EPYC), summing to 2.6 min.", "BoltzTraP2, band interpolation and Boltzmann transport, 4 runs (8 atoms, 6 bands): from 6 s (112 irreducible k-points) to 24 s (2,075 irreducible k-points) on 4 vCPUs (Intel Xeon), summing to 43 s.", "Together these used 45 vCPU-minutes."]}}